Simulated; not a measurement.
{"material": "amorphous Al₈₂Hf₁₈ oxynitride with 48% N", "nominal_atomic_percent": {"Al": 35.93, "Hf": 7.89, "N": 26.97, "O": 29.22}, "how_its_cells_were_made": "The learned potential PET-MAD-S 1.6 cooled 6 melts of about 100 atoms (starting temperature 3700 to 4400 K) at 81 to 260 K/ps, with its pressure corrected to DFT's, to 45% of their starting temperature, and then to 300 K in a few ps. VASP, in r²SCAN+rVV10 without spin, then relaxed each glass's atoms and volume at 0 K. Springs kept the hot anions from pairing. So fast a quench leaves more disorder than a real glass has, and the composition may really crystallise or unmix.", "cell": "Number 1 of 6. One cell's values scatter about the glass's.", "atoms_in_the_cell": {"Al": 34, "Hf": 8, "N": 26, "O": 28}, "structure": {"method": "A learned potential's quench, last relaxed in r²SCAN+rVV10 by our DFT code.", "cubic_cell_side_angstrom": 10.329, "positions_angstrom": {"Al": [[8.96, 5.28, 3.88], [3.64, 8.1, 0.31], [4.66, 3.0, 8.45], [3.88, 0.02, 6.98], [7.75, 6.5, 8.99], [0.51, 6.64, 9.34], [0.97, 9.58, 9.94], [4.56, 6.43, 5.79], [2.82, 0.01, 2.14], [0.24, 0.75, 3.65], [4.14, 5.0, 1.18], [4.87, 5.76, 8.86], [2.28, 2.4, 1.62], [5.96, 9.25, 8.86], [2.66, 2.19, 4.73], [4.91, 0.86, 10.22], [2.56, 7.57, 7.87], [5.21, 2.29, 2.39], [8.27, 7.63, 4.3], [1.71, 7.88, 5.32], [8.71, 9.0, 8.82], [9.91, 6.98, 6.77], [5.65, 1.96, 5.03], [3.68, 7.7, 3.31], [5.82, 5.47, 3.28], [9.62, 2.02, 0.95], [0.52, 8.17, 2.21], [1.12, 10.11, 6.59], [8.93, 9.82, 5.92], [8.2, 2.65, 3.18], [10.09, 3.53, 8.82], [9.62, 5.16, 1.14], [5.77, 9.19, 5.56], [2.16, 1.73, 8.12]], "Hf": [[7.68, 1.75, 8.04], [2.08, 5.32, 3.48], [6.95, 3.64, 0.47], [10.18, 2.97, 5.9], [8.02, 7.64, 1.41], [7.62, 10.21, 2.99], [2.39, 4.73, 6.82], [7.35, 4.57, 6.24]], "N": [[4.04, 6.03, 2.78], [8.81, 6.25, 5.48], [10.14, 0.91, 5.45], [7.45, 9.21, 4.88], [1.94, 1.23, 3.28], [1.22, 3.23, 7.78], [8.66, 3.65, 4.62], [3.8, 1.37, 1.36], [3.93, 6.41, 7.52], [9.23, 1.16, 2.54], [8.32, 10.19, 7.55], [2.0, 7.95, 9.64], [0.05, 8.61, 5.94], [2.61, 8.96, 6.6], [7.57, 6.35, 2.99], [5.64, 4.13, 1.95], [6.64, 1.67, 3.52], [8.7, 3.58, 1.61], [1.77, 7.62, 3.48], [1.18, 6.32, 7.5], [9.2, 8.6, 2.92], [1.65, 3.79, 4.97], [5.82, 5.31, 5.12], [3.9, 1.33, 8.57], [9.27, 7.27, 8.46], [8.89, 3.58, 7.41]], "O": [[1.36, 9.6, 1.38], [9.57, 9.53, 10.21], [6.55, 5.68, 8.08], [0.97, 2.11, 0.53], [5.32, 9.05, 7.27], [2.45, 1.19, 6.29], [6.63, 2.52, 6.36], [4.56, 6.58, 0.12], [1.15, 0.25, 8.41], [4.92, 0.42, 5.54], [2.6, 4.12, 1.81], [7.89, 5.73, 0.24], [10.13, 7.0, 0.93], [6.24, 1.81, 0.9], [7.16, 8.14, 9.53], [6.4, 0.56, 9.15], [2.78, 6.21, 5.25], [4.06, 3.68, 6.99], [4.74, 7.98, 4.75], [8.96, 2.29, 9.63], [4.58, 9.37, 9.93], [6.37, 3.13, 8.89], [6.72, 9.07, 1.73], [3.77, 8.84, 2.0], [0.09, 5.3, 2.82], [4.27, 2.59, 4.1], [4.28, 4.27, 9.72], [0.11, 4.91, 9.9]]}}, "density": {"method": "The volume that VASP's r²SCAN+rVV10 gave after the learned potential's quench.", "known_error": "It was 4% from the measured density (root mean square) in 45 oxide glasses and dense films.", "g_per_cm3": 4.76}, "thermal_conductivity": {"method": "Calculated by the harmonic theory of Allen and Feldman, in r²SCAN+rVV10 without spin, by our plane-wave PAW DFT code. That relaxed the cell's atoms again at its volume, to 0.003 eV/Å, and found its force constants by perturbation theory, at 500 eV and Γ. They were interpolated to 4×4×4 wavevectors, with the long-ranged forces of the Born charges. A mode's diffusivity sums its couplings to the others by the heat flux, and we gave that sum's delta function a Gaussian's standard deviation of 1.6 meV, which is four spacings of the lower half of the modes. The modes have Bose–Einstein statistics, and the structure is frozen at every temperature. Anharmonicity, the long free paths of sound waves, any electrons' heat and a film's interfaces are left out.", "known_error": "It usually reads low, and it failed its check on films. For about 55 bulk oxide glasses at room temperature, it gave a median 0.8 of the measured value, and 0.65 to 1.1 for eight in ten. About a quarter of those were measured as diffusivities, which we multiplied by our own heat capacities. For 19 oxide and nitride films the median was 0.8 too, but that range was 0.5 to 1.6, and it predicted the changes between one laboratory's films no better than assuming none. In–Zn and In–Ga–Zn oxides read 0.45 to 0.75, and no oxide of Hf or Zr could be checked. Other temperatures are nearly unchecked, and the cold values can be much lower still, as Si₃N₄'s was at 100 K.", "at_300_k_w_per_m_k": 1.04, "along_x_y_and_z_at_300_k_w_per_m_k": [0.991, 0.998, 1.14], "by_temperature_w_per_m_k": {"100 K": 0.383, "150 K": 0.615, "200 K": 0.8, "250 K": 0.94, "300 K": 1.04, "400 K": 1.18, "500 K": 1.26, "600 K": 1.3}}, "dielectric_response": {"method": "Perturbation theory in r²SCAN+rVV10 by our DFT code, on a shifted 2×2×2 mesh, with the ions' part from the harmonic modes at Γ. One soft mode can dominate that part in a cell.", "known_error": "These weren't themselves checked against measurements. In 356 oxide cells both constants were a median 2% above those of a method in VASP, whose static constant erred by about 25% against measured oxides. That one was 1.6 to 1.8 times too high for five of nine films with much La or Zr, and only 0.4 to 0.6 of the four highest measured constants, those of Nb₂O₅, SrTa₂O₆, LaLuO₃ and a bismuth borate.", "electronic_dielectric_constant": 4.05, "static_dielectric_constant": 11.3, "mean_born_charges_e": {"Al": 2.71, "Hf": 4.31, "N": -2.54, "O": -2.17}}, "notes_on_the_results": {"remarks": ["1 of the 6 melts showed Bragg peaks at first, and ended amorphous only when cooled again, faster."]}, "run_times": ["r²SCAN+rVV10 relaxation, perturbation theory with a field and Allen–Feldman sums in our DFT code (96 atoms): 407 s on 16 vCPUs (AMD EPYC)."]}